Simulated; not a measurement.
{"formula": "Pd2InSi", "space_group": "Pmmn", "property": "electric field gradients and quadrupole couplings", "method": {"name": "r²SCAN", "program": "our DFT code", "known_error": "In our tests on 74 crystals, 83 quadrupole couplings of various elements lay typically 10% from the measured ones, and within 25% four times in five, though small ones can be far off."}, "notes": ["The gradients are for atoms at rest. Vzz is the tensor's principal value of largest size. A coupling is the size of eQVzz/h, for the isotope's tabulated quadrupole moment Q (Stone, IAEA, INDC(NDS)-0833, 2021).", "Spin–orbit coupling is left out, which can move the gradients at and beside In. In our tests it moved some heavy elements' by next to nothing, and Bi's in Bi₂Se₃ by over half.", "The gradient at Pd is what is left of large parts that cancel. In our repeats of gradients over 0.3 × 10²¹ V/m² that passed our other checks, our DFT code's and VASP's sizes differed by over a quarter at 3 of 36 sites of Pd and 12 of 55 of Pt."], "caution": "Some of these results are doubtful; see the notes after them.", "structure": {"origin_choice": 2, "cell": {"a": 3.57, "b": 6.098, "c": 6.413}, "sites": [["Pd", "4e", 0.25, 0.0043, 0.1888], ["In", "2a", 0.25, 0.25, 0.5651], ["Si", "2b", 0.25, 0.75, 0.9007]], "relaxed_in": "r²SCAN", "starting_structure": "a calculated one from the Alexandria database"}, "values": {"sites": {"Pd": {"Vzz_1e21_V_per_m2": 4.39, "asymmetry": 0.79, "isotope": "105Pd", "quadrupole_coupling_size_MHz": 70.1, "highest_NQR_line_MHz": 19.2}, "In": {"Vzz_1e21_V_per_m2": -5.96, "asymmetry": 0.14, "Vzz_axis": "along c", "isotope": "115In", "quadrupole_coupling_size_MHz": 111, "highest_NQR_line_MHz": 18.5}, "Si": {"Vzz_1e21_V_per_m2": -3.1, "asymmetry": 0.92}}}, "ground_state": {"method": "r²SCAN", "program": "our DFT code", "energy_above_hull_meV_per_atom": 49, "magnetic_order": "none"}, "notes_on_the_results": {"notes": ["By Löwdin's projections, In's p orbital along the axis of Vzz holds 0.71 electrons, and the two across it 0.64 each on average. These counts move charge from anions to cations, so they compare only between sites with like neighbours, and to about 0.03 electron. In our tests an imbalance of under 0.2 electron followed the gradient poorly.", "At Pd and Si, a coarser mesh of k-points may change the gradient by up to a quarter, or by 0.04 × 10²¹ V/m² where it is small.", "Where the asymmetry is near 1, Vzz's sign and axis say little.", "The remaining notes are on the crystal's structure and ground state.", "The crystal lies 49 meV per atom above another structure of this formula, one built by analogy with a form of Pd₂InSb, in space group P2_1/c."]}, "run_times": {"this_property": ["Our DFT code, r²SCAN single point with electric field gradients, 2 runs (8 atoms): 11 s (1,344 k-points) and 25 s (2,880 k-points) on 16 vCPUs (Intel Xeon).", "Our DFT code, r²SCAN single point (8 atoms, 600 k-points): 46 s on 4 vCPUs (Intel Xeon).", "Together these used 13 vCPU-minutes."]}}